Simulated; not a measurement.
{"formula": "ZnSiP2", "space_group": "I-42d", "property": "the electronic and static permittivities, Born charges and optical vibrations at Γ", "method": {"name": "the dielectric response, starting from the crystal as relaxed in r²SCAN+D3", "program": "our DFT code", "run_in": "r²SCAN+D3", "as_run": ["Our DFT code calculated the response to a field and the vibrations at Γ by perturbation theory in r²SCAN+D3, for the relaxed crystal. The k-mesh may be coarse for the vibrations. It wasn't refined further, since a small error in their forces would change the static permittivity by under 4%."], "by_quantity": ["birefringence: r²SCAN+D3, of the electrons alone, at long wavelengths; in size", "refractive index: r²SCAN+D3, of the electrons alone, at long wavelengths"], "in_general": "Perturbation theory gives the electronic permittivity and, except in most magnets, the Born charges. Where it can't take the ground state's functional, another stands in. Harmonic vibrations give the ions' part. Against measurements, r²SCAN's electronic permittivity was typically 5% off (HSE06's 2%), at worst 31% high or 66% low, and the top frequency 3%. Across 120 crystals, r²SCAN's static permittivity was typically 4% off below 20, and 21% above. Our DFT code gives the electrons' response and force constants. A repeat uses VASP. Our own scripts take slopes where runs give only forces or Berry phases, impose symmetry and sum rules, find the modes, and apply Gonze and Lee's formulas."}, "caution": "Some of these results are doubtful; see the notes after them.", "values": {"electronic_permittivity": 9.48, "static_permittivity": 11.1, "refractive_index": 3.079, "birefringence": 0.014, "lowest_optical_vibration_at_Γ_in_cm⁻¹": 108, "highest_vibration_at_Γ_without_the_longitudinal_shift_in_cm⁻¹": 497, "highest_vibration_at_Γ_with_the_longitudinal_shift_in_cm⁻¹": 520}, "structure": {"cell": {"a": 5.351, "c": 10.416}, "sites": [["Zn", "4a", 0, 0, 0], ["Si", "4b", 0, 0, 0.5], ["P", "8d", 0.2663, 0.25, 0.125]], "relaxed_in": "r²SCAN+D3", "starting_structure": "a calculated one from the Open Quantum Materials Database"}, "notes_on_the_results": {"notes": ["Our DFT code calculated the response to a field and the vibrations at Γ by perturbation theory in r²SCAN+D3, for the relaxed crystal. The k-mesh may be coarse for the vibrations. It wasn't refined further, since a small error in their forces would change the static permittivity by under 4%.", "Electronic permittivity ε∞, with the ions held: 9.45 in the plane of a and b and 9.54 along c, with a mean of 9.48. Well below the gap and above the vibrations, the mean gives a refractive index of 3.079, and the birefringence is 0.014, with the higher index for a field along c.", "Born charges in e, as means over directions: Zn +1.59, Si +2.20, P −1.89 (principal values −2.10, −1.84 and −1.75).", "Static permittivity, with the ions free and the cell held: 11.1 in the plane of a and b and 11.2 along c, with a mean of 11.1. Of the 1.65 that the ions add to the mean, 0.56 comes from the vibration at 496 cm⁻¹ (kinetic energy 56% Si and 44% P), 0.28 from that at 353 cm⁻¹ (81% P and 15% Zn) and 0.27 from that at 497 cm⁻¹ (54% P and 46% Si). The lowest vibration that adds 0.1 or more is at 190 cm⁻¹ (34% P, 34% Zn and 32% Si), and adds 0.15. The polar vibrations' mean frequency, weighted by what each adds and taken over inverse squares, is 350 cm⁻¹.", "Optical vibrations at Γ, without the longitudinal shift, in cm⁻¹: 108* (×2), 137, 152*, 190* (×2), 266* (×2), 333, 334* (×2), 338, 344, 353*, 394, 467* (×2), 474, 496* (×2), 497*. Those marked * are infrared-active. The lowest one's kinetic energy is 74% Zn and 22% P, and the highest one's 54% P and 46% Si. With the field that a long polar wave brings, the highest frequency in any direction is 520 cm⁻¹, and that vibration's kinetic energy is 56% Si and 44% P."]}, "run_times": {"this_calculation": ["Our DFT code, r²SCAN+D3 DFPT Γ-point phonons, permittivity and Born charges with their ground state (8 atoms, 5×5×5 k-mesh, 6×6×6 k-mesh for the field's response in a reduced basis): 56 s on 16 vCPUs (AMD EPYC)."]}}